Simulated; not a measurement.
{"material": "amorphous Si₇₃Mg₂₁Al₆ oxide", "family": "silicate glasses and oxynitrides", "design": {"base": "Si", "second": "Al", "second_percent": 6, "third": "Mg", "third_percent": 21, "fourth": null, "fourth_percent": 0, "nitrogen": 0}, "nominal_atomic_percent": {"Al": 2.17, "Mg": 7.61, "O": 63.77, "Si": 26.45}, "method": "One cell of this glass, which learned potentials quenched from the melt and DFT then relaxed. One cell's values scatter about the glass's. Springs kept the hot anions from pairing. So fast a quench leaves more disorder than a real glass has, and the composition may really crystallise or unmix. VASP then calculated the cells in r²SCAN+rVV10 at one k-point, without spin. A cell counts as relaxed if no force is over 0.15 eV/Å. A learned potential proposes how the ions follow a strain or a field, and directions in which it slides are pinned. That can leave one cell's modulus a fifth too high. The moduli are Voigt's averages, an upper bound. Neighbours are counted within 1.32 times the cation's usual distance to its three nearest anions, and their means are over the cations. The mean bond length averages each kind of bond's median. The formation energy is from the elements' crystals and molecules, whose runs had their own cutoff and k-meshes, with no correction. The electrons' responses are plain r²SCAN's. The spectrum is of independent electrons on a finer mesh, with the empty bands raised by HSE06's shift. Tauc's line is fitted where α is 30,000 to 200,000 per cm, and no gap is given where it ends well below the cells' lowest transitions. The index is at 633 nm, from ε∞ in a finite field, with that spectrum's dispersion.", "check_against_measurements": {"summary": "Against measurements on dense films and bulk glasses of oxides and oxynitrides, this method's mean error, and its root-mean-square error in a change, were: density 1% low and 5% (45 cases); Young's modulus 18% low and 21% (29 cases); index 1% high and 3% (34 cases); dielectric constant κ 3% low and 37% (76 cases); Tauc gap 13% low and 23% (31 cases, and 1 with no value). Over amorphous materials of all sorts, they were 1% high and 2% for 50 bond lengths, and 1% high and 13% for 53 coordination numbers. No formation energy or thermal conductivity was compared.", "properties": {"density": {"bar": "met", "least_change_taken_as_resolved": "12%"}, "Young's modulus": {"bar": "missed, with an error in a change of 21% (23% among films), against a bar of 11% and 64% for predicting no change", "least_change_taken_as_resolved": "26%"}, "refractive index": {"bar": "missed, with an error in a change of 4.1% among films, against a bar of 3.5% and 19% for predicting no change", "least_change_taken_as_resolved": "7%"}, "dielectric constant κ": {"bar": "missed, with an error in a change of 37% (45% among films), against a bar of 15% and 90% for predicting no change", "least_change_taken_as_resolved": "45%"}, "Tauc gap": {"bar": "missed, with an error in a change of 23%, against a bar of 9% and 39% for predicting no change", "least_change_taken_as_resolved": "26%"}, "mean bond length": {"bar": "missed, with an error in a change of 2.7% among films, against a bar of 2% and 22% for predicting no change", "least_change_taken_as_resolved": "4%"}, "mean coordination number": {"bar": "missed, with an error in a change of 13% (15% among films), against a bar of 10% and 69% for predicting no change", "least_change_taken_as_resolved": "17%"}}}, "atoms_in_the_cell": {"Al": 2, "Mg": 8, "O": 65, "Si": 27}, "density_g_per_cm3": 2.419, "youngs_modulus_gpa": 71.824, "mean_coordination": 4.054, "mean_bond_length_angstrom": 1.712, "formation_energy_ev_per_atom": -2.964, "static_dielectric_constant": 4.907, "refractive_index": 1.514, "tauc_gap_ev": 6.474, "bulk_modulus_gpa": 50.558, "shear_modulus_gpa": 28.429, "electronic_dielectric_constant": 2.265, "hse06_gap_between_levels_at_gamma_ev": 5.85, "failures": [], "structure_from_the_learned_potential": {"cubic_cell_side_angstrom": 11.209, "positions_angstrom": {"Al": [[5.283, 2.51, 6.52], [7.668, 3.994, 1.645]], "Mg": [[0.658, 7.826, 7.091], [8.471, 6.847, 7.25], [8.044, 11.152, 4.883], [4.51, 5.291, 0.474], [3.292, 3.053, 2.677], [7.365, 4.978, 4.972], [3.478, 0.69, 4.374], [8.384, 1.323, 2.365]], "O": [[10.302, 6.843, 6.576], [2.767, 7.25, 3.68], [9.392, 2.147, 0.029], [1.79, 0.335, 5.976], [6.202, 1.474, 7.706], [7.868, 0.958, 9.522], [6.363, 7.33, 3.534], [0.326, 9.736, 6.822], [7.028, 6.812, 5.953], [11.057, 0.817, 7.83], [4.524, 3.834, 7.218], [0.19, 9.82, 4.36], [0.033, 4.39, 6.476], [6.033, 10.131, 10.534], [4.488, 0.954, 6.142], [4.421, 6.371, 7.651], [5.469, 2.001, 10.176], [2.827, 10.006, 4.309], [6.532, 10.51, 5.902], [4.696, 2.333, 3.83], [9.198, 3.262, 2.204], [8.032, 6.069, 8.907], [9.829, 8.421, 10.954], [5.001, 10.309, 8.123], [0.218, 1.924, 1.7], [0.682, 6.36, 10.647], [6.508, 3.222, 5.511], [3.44, 9.949, 10.238], [7.643, 4.9, 0.179], [2.565, 4.572, 3.448], [4.906, 5.694, 5.205], [1.474, 4.685, 8.754], [2.044, 8.491, 5.871], [4.663, 8.303, 5.252], [5.638, 5.442, 9.906], [4.337, 3.343, 0.985], [9.983, 8.738, 2.386], [7.757, 7.743, 1.314], [7.742, 0.079, 0.833], [9.204, 5.087, 4.971], [1.797, 2.598, 7.215], [5.957, 9.438, 1.907], [5.059, 8.021, 9.472], [9.823, 9.65, 8.613], [9.374, 11.129, 3.277], [0.857, 9.745, 10.045], [9.172, 10.949, 6.337], [7.287, 3.542, 9.08], [0.498, 6.055, 4.458], [2.245, 0.431, 8.687], [9.923, 6.347, 1.278], [1.244, 6.145, 1.916], [3.295, 6.044, 10.138], [1.758, 7.34, 8.484], [5.214, 6.861, 1.236], [7.183, 1.4, 3.806], [0.543, 10.615, 1.97], [1.946, 0.608, 0.137], [6.853, 2.508, 1.164], [6.787, 4.103, 3.199], [9.983, 10.989, 10.806], [11.128, 4.188, 0.538], [2.5, 5.089, 6.347], [5.138, 0.638, 1.162], [2.469, 1.245, 2.715]], "Si": [[5.381, 2.165, 0.593], [4.605, 6.517, 9.226], [5.758, 7.131, 5.026], [8.727, 0.733, 10.848], [10.592, 10.112, 3.0], [1.739, 6.134, 9.464], [5.585, 11.19, 6.916], [10.577, 5.58, 5.548], [0.145, 5.768, 0.823], [6.181, 10.63, 0.848], [1.408, 1.058, 7.44], [6.727, 2.048, 9.163], [4.095, 5.224, 6.555], [6.26, 2.703, 3.964], [2.084, 10.809, 10.079], [4.853, 9.604, 9.566], [1.438, 4.179, 7.208], [1.344, 10.001, 5.473], [10.278, 10.645, 7.362], [1.777, 5.933, 3.446], [3.16, 8.436, 4.675], [7.274, 5.042, 9.817], [1.358, 0.763, 1.657], [10.46, 9.622, 10.105], [9.35, 7.854, 1.196], [10.349, 2.926, 1.106], [6.259, 7.787, 1.958]]}}, "structure_relaxed_by_dft": {"cubic_cell_side_angstrom": 11.2, "positions_angstrom": {"Al": [[5.278, 2.497, 6.504], [7.659, 3.996, 1.642]], "Mg": [[0.648, 7.823, 7.086], [8.467, 6.86, 7.249], [8.036, 11.164, 4.868], [4.479, 5.278, 0.481], [3.293, 3.04, 2.672], [7.374, 4.965, 4.965], [3.476, 0.69, 4.375], [8.374, 1.337, 2.352]], "O": [[10.285, 6.839, 6.554], [2.776, 7.248, 3.683], [9.385, 2.132, 0.072], [1.784, 0.335, 5.98], [6.21, 1.463, 7.687], [7.878, 0.961, 9.513], [6.343, 7.32, 3.527], [0.31, 9.726, 6.812], [7.032, 6.799, 5.943], [11.047, 0.808, 7.845], [4.518, 3.815, 7.211], [0.188, 9.814, 4.353], [0.022, 4.391, 6.462], [6.041, 10.116, 10.52], [4.48, 0.94, 6.139], [4.42, 6.352, 7.649], [5.472, 1.993, 10.156], [2.827, 10.001, 4.311], [6.527, 10.494, 5.878], [4.679, 2.346, 3.859], [9.191, 3.28, 2.22], [8.023, 6.078, 8.898], [9.818, 8.415, 10.951], [5.0, 10.287, 8.11], [0.237, 1.943, 1.718], [0.671, 6.366, 10.633], [6.517, 3.216, 5.511], [3.444, 9.937, 10.239], [7.653, 4.896, 0.176], [2.579, 4.569, 3.432], [4.9, 5.683, 5.202], [1.457, 4.689, 8.745], [2.04, 8.486, 5.875], [4.662, 8.295, 5.27], [5.632, 5.424, 9.906], [4.334, 3.331, 0.985], [9.96, 8.74, 2.392], [7.744, 7.738, 1.317], [7.735, 0.069, 0.835], [9.211, 5.078, 4.908], [1.782, 2.599, 7.213], [5.941, 9.427, 1.909], [5.055, 8.005, 9.467], [9.804, 9.634, 8.606], [9.364, 11.139, 3.274], [0.862, 9.729, 10.033], [9.151, 10.959, 6.336], [7.287, 3.545, 9.063], [0.518, 6.058, 4.453], [2.252, 0.431, 8.685], [9.922, 6.35, 1.298], [1.26, 6.146, 1.906], [3.285, 6.026, 10.13], [1.763, 7.342, 8.47], [5.203, 6.85, 1.221], [7.161, 1.402, 3.785], [0.531, 10.611, 1.962], [1.94, 0.611, 0.137], [6.857, 2.504, 1.158], [6.77, 4.106, 3.191], [9.986, 10.984, 10.789], [11.119, 4.194, 0.54], [2.494, 5.081, 6.339], [5.135, 0.635, 1.158], [2.475, 1.231, 2.721]], "Si": [[5.384, 2.159, 0.583], [4.603, 6.501, 9.225], [5.751, 7.12, 5.024], [8.724, 0.726, 10.845], [10.576, 10.112, 2.998], [1.735, 6.137, 9.456], [5.586, 11.171, 6.908], [10.569, 5.578, 5.521], [0.149, 5.773, 0.823], [6.174, 10.615, 0.845], [1.406, 1.057, 7.445], [6.734, 2.046, 9.143], [4.091, 5.209, 6.551], [6.249, 2.711, 3.961], [2.088, 10.796, 10.077], [4.853, 9.589, 9.558], [1.424, 4.179, 7.201], [1.338, 9.996, 5.469], [10.257, 10.639, 7.359], [1.791, 5.934, 3.439], [3.163, 8.434, 4.683], [7.272, 5.039, 9.809], [1.358, 0.763, 1.659], [10.454, 9.61, 10.098], [9.336, 7.85, 1.203], [10.347, 2.936, 1.129], [6.243, 7.778, 1.953]]}}, "run_times": ["melt and quench on the learned potential PET-MAD-S 1.6 (with VASP's single points, to correct its pressure), 6 runs (97 to 102 atoms): 6,519 to 8,057 s each on 4 vCPUs (AMD EPYC).", "r²SCAN+rVV10 relaxation in VASP, 6 runs (97 to 102 atoms): 221 to 612 s each on 16 vCPUs (AMD EPYC, Intel Xeon).", "r²SCAN response to a field in VASP, 4 runs (97 to 102 atoms): 657 to 1,527 s each on 16 vCPUs (AMD EPYC, Intel Xeon).", "r²SCAN response to a field in VASP (again, by damped steps, as the Born charges had missed their sum rule), 2 runs (99 to 102 atoms): 944 to 1,053 s each on 16 vCPUs (Intel Xeon).", "r²SCAN+rVV10 force constants in VASP, 4 runs (97 to 102 atoms): 409 to 1,266 s each on 16 vCPUs (AMD EPYC, Intel Xeon).", "r²SCAN+rVV10 elastic constants in VASP, 5 runs (97 to 102 atoms): 741 to 1,116 s each on 16 vCPUs (AMD EPYC, Intel Xeon).", "HSE06 levels in VASP, 4 runs (97 to 102 atoms): 117 to 222 s each on 16 vCPUs (AMD EPYC, Intel Xeon).", "r²SCAN optical spectrum in VASP, 4 runs (97 to 102 atoms): 531 to 661 s each on 16 vCPUs (AMD EPYC).", "r²SCAN+rVV10 elastic constants in VASP, with no result: 1,366 s on 16 vCPUs (AMD EPYC)."]}